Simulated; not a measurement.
{"film": "fluorosilicate glass (SiOF) with 7% F", "guest": "Os", "charge": "0", "method": "Plane-wave PAW DFT in our DFT code, at Γ, in fixed periodic cells with one added atom of the guest. Many starts were proposed by a learned potential, and r²SCAN found every structure here, with a cutoff of 330 eV, coarse grids and a held total spin. Energies are single points at those structures, with a free spin and the program's search for lower electronic states, in r²SCAN, r²SCAN+rVV10 and PBEsol at 570 eV, and in HSE06 and DD-PBE0 at 510 eV. (The cutoffs are smooth, and the program's warnings quote their upper ends, 10% higher.) Another method may prefer another site, spin or path than r²SCAN's. DD-PBE0 is PBE0 with 1/ε∞ of exact exchange, here 0.48. A full shell with a wide gap was tested for a magnetic state only in r²SCAN. There is no spin–orbit coupling, and no thermal or zero-point term. A cell's highest filled and lowest empty Kohn–Sham levels are given where they lie at the guest, shifted for its images, which can put them outside the gap.", "cells": "The film is modelled by 5 periodic cells, with no surface, which were chosen from 12 for a low energy and a wide gap. Each was built from chosen groups, with no dangling bond, by Wooten, Winer and Weaire's bond switching on our own rough springs, at a chosen 2.1 g/cm³, so its chemistry is assumed, and a deposited film has more defects. The learned potential PET-MAD-S 1.6 then relaxed each, with or without a brief anneal, and kept whichever of 50 or more local disturbances lowered it, and r²SCAN+rVV10 relaxed it to zero stress. This record uses 3 of them.", "check_against_measurements": "This film and charge haven't been checked. In the method's main check, which it missed, singly charged ions' barriers in SiO₂ and As₂Se₃ were about a quarter too low. Six looser comparisons were from 56% too low to 31% too high, and four disputed or doubtful measurements were missed by factors of 2 to 9.", "known_errors": "Cells' barriers scatter by a median 21% of their mean. A missed chain leaves a barrier too high, and a missed site too low. Searched twice as hard from another seed, 11 barriers under 2.8 eV moved by a mean of 7% (37% at worst). Higher ones are usually too high: 11 moved by a mean of 12% (39% at worst), mostly downwards. The RPA, at r²SCAN's structures, differed from 113 full shells' barriers by a mean of 4%, and VASP's r²SCAN from 14 barriers by 1%. In cells four times as large, 9 barriers at charge +1 moved by a mean of 1.4%, and 3 other saddles weren't found again. Real films have rarer and deeper traps, and other defects, than a few small cells do.", "film_alone": {"atoms_in_a_cell": {"Si": 36, "F": 8, "O": 68}, "density_g_per_cm3": 2.2, "r²SCAN_permittivity_at_Γ_as_a_median_of_three_cells": {"static": 3.58, "optical": 2.07}, "gap_at_Γ_eV": {"r²SCAN": 6.57, "r²SCAN+rVV10": 6.45, "PBEsol": 5.86, "HSE06": 7.68, "DD-PBE0": 10.86}}, "definitions": "A cell's barrier is the highest top on the lowest chain of hops found that takes the guest from its lowest site to a site at least 10 Å away, and counts from the lowest site. The search, in r²SCAN, pulled the guest from the low sites in many directions, ran elastic bands between some of them, converged the saddles that mattered, and relaxed to both sides of each. The other methods were run only at the first site and r²SCAN's one or two highest tops, so they can miss their own highest. It's that atom's own barrier, with no field and no other defect. The charge is the whole cell's, and the barrier has no correction for its images. The film's strain energy is that of its atoms as they stand, with the guest taken away, over the untouched film. Its lasting change compares the last site with the first, each emptied and relaxed. Two of the film's atoms count as bonded up to 0.33 Å over their covalent radii's sum, unless both are Si, Ge, B or P and they share two or more N, O or C neighbours. A bond is listed as broken or made only if their distance also changes by over 0.5 Å, and a metal's contacts with metals, Si or Ge aren't listed.", "this_charge's_mean_energy_over_the_stablest_at_mid-gap_eV": {"r²SCAN": 0.0, "HSE06": 0.0}, "mean_barrier_eV": {"r²SCAN": 2.39, "r²SCAN+rVV10": 2.37, "PBEsol": 2.52, "HSE06": 2.31, "DD-PBE0": 2.11}, "methods_spread_percent_of_r²SCAN's": 17, "methods_agree_on_the_cells'_order": true, "rates": {"about": "log₁₀ of the rate a second of such a move, from each method's mean barrier, with an assumed prefactor of 10¹³ a second, no field, and the film and the charge unchanged. An error of 0.2 eV is 1.5 powers of ten at 400 °C.", "100 °C": {"r²SCAN": -19.3, "r²SCAN+rVV10": -19.0, "PBEsol": -21.0, "HSE06": -18.2, "DD-PBE0": -15.5, "r²SCAN's_slowest_and_fastest_cells": [-23.0, -14.7]}, "400 °C": {"r²SCAN": -4.9, "r²SCAN+rVV10": -4.7, "PBEsol": -5.9, "HSE06": -4.3, "DD-PBE0": -2.8, "r²SCAN's_slowest_and_fastest_cells": [-6.9, -2.3]}}, "by_cell": {"cell 1": {"search": "13 paths that a learned potential proposed, 329 pulls (63 of them drawing together atoms of the film that had lost a bond) and 12 bands met 201 sites and 55 converged saddles, in 12,796 force calls, of which the last 4,017 gained little or nothing.", "barrier_eV": {"r²SCAN": 2.05, "r²SCAN+rVV10": 2.02, "PBEsol": 2.08, "HSE06": 1.98, "DD-PBE0": 1.93}, "r²SCAN": {"lowest_site": {"film's_bonds_changed": {"broken": {"Si–O": 1, "Si–F": 1}}, "neighbours_Å": "F 1.87, O 1.92, Si 2.35, Si 2.38, F 2.46", "guest's_Bader_charge_e": 0.05, "cell's_moment_μB": 2.0, "guest's_Hirshfeld_moment_μB": 1.5, "highest_filled_level": {"over_the_film's_valence_edge_eV": 1.94, "share_on_the_guest": 0.59}, "lowest_empty_level": {"over_the_film's_valence_edge_eV": 3.96, "share_on_the_guest": 0.64}, "film's_strain_energy_eV": 11.38, "atoms_within_3.6_Å_of_the_guest_xyz": "F -0.42 -1.16 1.40; O 0.21 1.46 -1.22; Si 2.32 0.37 0.07; Si 0.12 -1.88 -1.46; F -0.69 1.47 1.85; F -2.55 0.94 -0.76; O 2.84 -0.54 1.29; Si -0.30 2.99 -1.24; O -0.98 -1.76 -2.65; O 3.07 -0.02 -1.32; O 1.58 -2.05 -2.17; O -0.20 -3.29 -0.73; O 2.87 1.89 0.33; O -0.99 3.39 0.17"}, "highest_top": {"distance_from_the_lowest_site_Å": 6.5, "film's_bonds_changed_since_then": {"broken": {"Si–O": 1}, "made": {"Si–O": 1, "Si–F": 1}}, "neighbours_Å": "O 1.87, Si 2.33, O 2.43", "guest's_Bader_charge_e": 0.04, "cell's_moment_μB": 2.0, "guest's_Hirshfeld_moment_μB": 1.62, "highest_filled_level": {"over_the_film's_valence_edge_eV": 3.25, "share_on_the_guest": 0.73}, "lowest_empty_level": {"over_the_film's_valence_edge_eV": 4.15, "share_on_the_guest": 0.69}, "film's_strain_energy_eV": 6.54, "atoms_within_3.6_Å_of_the_guest_xyz": "O 1.78 -0.35 0.45; Si 0.08 2.19 0.79; O -1.85 -1.43 0.65; Si -0.65 -2.37 1.39; Si 1.82 -0.85 2.01; O -1.82 1.46 -1.74; O 0.54 -1.81 2.36; O 0.06 -3.10 0.13; F -1.19 2.26 1.77; O 0.65 1.52 -2.64; O -0.16 3.11 -0.56; Si -0.52 2.43 -1.98"}, "hops": [{"top_eV": 1.44, "neighbours_at_the_top_Å": "F 1.86, Si 2.28, O 2.38, O 2.62", "next_site_eV": 0.36, "neighbours_there_Å": "F 1.87, O 1.90, Si 2.33, Si 2.37", "guest_moves_Å": 3.0, "film's_largest_move_Å": 1.9, "lesser_sites_passed": 5}, {"top_eV": 1.5, "neighbours_at_the_top_Å": "O 1.90, Si 2.28, O 2.41, O 2.68", "next_site_eV": 0.43, "neighbours_there_Å": "O 1.86, O 2.14, Si 2.30", "guest_moves_Å": 2.4, "film's_largest_move_Å": 2.0, "lesser_sites_passed": 2}, {"top_eV": 1.41, "neighbours_at_the_top_Å": "O 1.76, Si 2.33, Si 2.38, O 2.59", "next_site_eV": 0.44, "neighbours_there_Å": "O 1.90, O 2.20, Si 2.25", "guest_moves_Å": 1.5, "film's_largest_move_Å": 1.9, "lesser_sites_passed": 1}, {"top_eV": 2.05, "neighbours_at_the_top_Å": "O 1.87, Si 2.33, O 2.43", "next_site_eV": 0.89, "neighbours_there_Å": "O 1.85, O 2.17, Si 2.29", "guest_moves_Å": 2.9, "film's_largest_move_Å": 1.9, "lesser_sites_passed": 2}, {"top_eV": 1.83, "neighbours_at_the_top_Å": "O 1.87, F 2.17, Si 2.28", "next_site_eV": 0.79, "neighbours_there_Å": "F 1.89, Si 2.27, O 2.31, F 2.53, O 2.53", "guest_moves_Å": 2.9, "film's_largest_move_Å": 2.1, "lesser_sites_passed": 3}, {"top_eV": 1.41, "neighbours_at_the_top_Å": "F 1.88, Si 2.21, O 2.54", "next_site_eV": 1.41, "neighbours_there_Å": "F 1.88, Si 2.20, O 2.37", "guest_moves_Å": 0.6, "film's_largest_move_Å": 0.9}], "film's_bonds_changed_at_the_end": {"broken": {"Si–F": 1}, "made": {"Si–O": 1, "Si–F": 1}}, "lasting_change_in_the_film_eV": 0.0}}, "cell 2": {"search": "10 paths that a learned potential proposed, 286 pulls (48 of them drawing together atoms of the film that had lost a bond) and 25 bands met 227 sites and 57 converged saddles, in 17,205 force calls, of which the last 4,341 gained little or nothing.", "barrier_eV": {"r²SCAN": 2.44, "r²SCAN+rVV10": 2.42, "PBEsol": 2.6, "HSE06": 2.39, "DD-PBE0": 2.15}, "r²SCAN": {"lowest_site": {"film's_bonds_changed": {"broken": {"Si–O": 2}}, "neighbours_Å": "O 1.88, O 1.94, Si 2.33, Si 2.38", "guest's_Bader_charge_e": -0.03, "cell's_moment_μB": 2.0, "guest's_Hirshfeld_moment_μB": 1.44, "highest_filled_level": {"over_the_film's_valence_edge_eV": 2.05, "share_on_the_guest": 0.57}, "lowest_empty_level": {"over_the_film's_valence_edge_eV": 3.88, "share_on_the_guest": 0.62}, "film's_strain_energy_eV": 10.68, "atoms_within_3.6_Å_of_the_guest_xyz": "O 1.76 0.13 -0.63; O -1.72 -0.80 0.39; Si 0.04 0.01 2.33; Si 0.51 2.31 0.16; O -0.81 -0.74 -2.86; O -1.00 1.16 2.80; Si -2.25 -2.31 0.11; O -0.34 -1.48 2.85; O 1.48 2.53 1.44; O -1.32 -2.79 -1.15; F 1.35 2.80 -1.12; F 1.39 0.32 3.10; Si 3.00 0.41 -1.65; O -0.69 3.38 0.24"}, "highest_top": {"distance_from_the_lowest_site_Å": 8.8, "film's_bonds_changed_since_then": {"made": {"Si–O": 2}}, "neighbours_Å": "O 2.08, O 2.36, Si 2.44, Si 2.47, O 2.59", "guest's_Bader_charge_e": 0.03, "cell's_moment_μB": 2.0, "guest's_Hirshfeld_moment_μB": 1.79, "highest_filled_level": {"over_the_film's_valence_edge_eV": 3.54, "share_on_the_guest": 0.82}, "lowest_empty_level": {"over_the_film's_valence_edge_eV": 4.91, "share_on_the_guest": 0.78}, "film's_strain_energy_eV": 2.81, "atoms_within_3.6_Å_of_the_guest_xyz": "O 1.74 0.86 0.73; O -0.34 -2.06 -1.10; Si 2.19 0.50 -0.96; Si 1.29 -2.03 -0.54; O -2.29 1.03 -0.64; F 1.30 -2.36 1.04; O 2.47 -1.09 -1.25; O -0.46 2.75 -1.26; O 1.67 1.54 -2.14; Si -1.85 2.13 -1.76; Si 2.43 0.57 2.21; O -3.05 -0.16 1.54; O 1.23 0.35 3.26"}, "hops": [{"top_eV": 2.14, "neighbours_at_the_top_Å": "O 2.08, O 2.14, Si 2.42, Si 2.46", "next_site_eV": 0.64, "neighbours_there_Å": "O 1.93, Si 2.25, O 2.33", "guest_moves_Å": 3.0, "film's_largest_move_Å": 3.1, "lesser_sites_passed": 4}, {"top_eV": 0.92, "neighbours_at_the_top_Å": "O 1.92, Si 2.26, O 2.37", "next_site_eV": 0.69, "neighbours_there_Å": "O 1.92, O 2.20, Si 2.26", "guest_moves_Å": 0.8, "film's_largest_move_Å": 1.0}, {"top_eV": 2.08, "top_is": "the highest point of a pull or a band, as no saddle converged", "neighbours_at_the_top_Å": "O 2.03, O 2.04", "next_site_eV": 1.13, "neighbours_there_Å": "O 1.92, O 2.15, Si 2.24", "guest_moves_Å": 2.5, "film's_largest_move_Å": 1.9, "lesser_sites_passed": 1}, {"top_eV": 1.49, "neighbours_at_the_top_Å": "O 1.91, Si 2.25, O 2.37, O 2.52", "next_site_eV": 1.05, "neighbours_there_Å": "O 1.91, O 2.14, Si 2.25", "guest_moves_Å": 1.3, "film's_largest_move_Å": 0.6}, {"top_eV": 2.44, "neighbours_at_the_top_Å": "O 2.08, O 2.36, Si 2.44, Si 2.47, O 2.59", "next_site_eV": 1.37, "neighbours_there_Å": "O 1.88, O 2.16, Si 2.29", "guest_moves_Å": 2.5, "film's_largest_move_Å": 2.2, "lesser_sites_passed": 2}, {"top_eV": 1.67, "neighbours_at_the_top_Å": "O 1.88, Si 2.24", "next_site_eV": 1.13, "neighbours_there_Å": "O 1.91, Si 2.28, O 2.29", "guest_moves_Å": 1.9, "film's_largest_move_Å": 1.5}], "film's_bonds_changed_at_the_end": {"broken": {"Si–O": 1}, "made": {"Si–O": 2}}, "lasting_change_in_the_film_eV": 0.0}}, "cell 3": {"search": "6 paths that a learned potential proposed, 510 pulls (102 of them drawing together atoms of the film that had lost a bond) and 13 bands met 261 sites and 41 converged saddles, in 18,255 force calls, of which the last 4,210 gained little or nothing.", "barrier_eV": {"r²SCAN": 2.66, "r²SCAN+rVV10": 2.66, "PBEsol": 2.89, "HSE06": 2.57, "DD-PBE0": 2.27}, "r²SCAN": {"lowest_site": {"film's_bonds_changed": {"broken": {"Si–O": 2}}, "neighbours_Å": "O 1.89, O 1.92, Si 2.36, Si 2.37", "guest's_Bader_charge_e": -0.01, "cell's_moment_μB": 2.0, "guest's_Hirshfeld_moment_μB": 1.46, "highest_filled_level": {"over_the_film's_valence_edge_eV": 2.19, "share_on_the_guest": 0.54}, "lowest_empty_level": {"over_the_film's_valence_edge_eV": 3.94, "share_on_the_guest": 0.65}, "film's_strain_energy_eV": 10.4, "atoms_within_3.6_Å_of_the_guest_xyz": "O -1.08 0.58 -1.43; O 0.73 -0.40 1.73; Si -0.70 -2.25 -0.17; Si 2.12 0.13 -1.04; O -1.52 2.23 1.04; Si 0.80 -1.95 2.19; O -0.33 -2.77 1.34; O 2.03 1.59 -1.76; O 0.28 3.20 -0.59; O -2.32 -2.31 -0.44; O 3.36 0.16 0.02; Si -1.91 0.26 -2.79; O 2.53 -0.93 -2.19; O -0.05 -3.34 -1.20"}, "highest_top": {"distance_from_the_lowest_site_Å": 5.3, "film's_bonds_changed_since_then": {"made": {"Si–O": 2}}, "neighbours_Å": "O 2.15, F 2.27, Si 2.35", "guest's_Bader_charge_e": 0.1, "cell's_moment_μB": 2.0, "guest's_Hirshfeld_moment_μB": 1.75, "highest_filled_level": {"over_the_film's_valence_edge_eV": 3.38, "share_on_the_guest": 0.84}, "lowest_empty_level": {"over_the_film's_valence_edge_eV": 4.75, "share_on_the_guest": 0.75}, "film's_strain_energy_eV": 3.42, "atoms_within_3.6_Å_of_the_guest_xyz": "O -0.14 1.78 1.19; F -0.18 -2.24 -0.31; Si 0.54 0.82 -2.13; O 1.02 -0.85 -2.39; O 0.12 2.42 -1.32; O 2.49 0.18 1.21; O 0.60 -1.09 2.60; Si 0.64 2.81 0.12; Si -1.26 1.99 2.39; Si 2.16 -0.70 2.53; F -3.38 -0.39 0.08; O -0.61 0.94 -3.31; O 2.21 2.68 0.47; Si -1.43 -3.10 -0.90; O -1.25 0.64 3.25; O -2.41 -2.06 -1.62"}, "hops": [{"top_eV": 1.7, "neighbours_at_the_top_Å": "O 1.83, Si 2.31, O 2.54, O 2.66", "next_site_eV": 0.88, "neighbours_there_Å": "O 1.93, O 2.19, Si 2.26", "guest_moves_Å": 1.7, "film's_largest_move_Å": 1.2}, {"top_eV": 1.63, "neighbours_at_the_top_Å": "O 1.87, Si 2.30", "next_site_eV": 1.12, "neighbours_there_Å": "O 1.91, O 2.15, Si 2.29", "guest_moves_Å": 1.8, "film's_largest_move_Å": 0.6}, {"top_eV": 2.66, "neighbours_at_the_top_Å": "O 2.15, F 2.27, Si 2.35", "next_site_eV": 0.12, "neighbours_there_Å": "O 1.88, O 1.89, Si 2.35, Si 2.38", "guest_moves_Å": 3.9, "film's_largest_move_Å": 1.5, "lesser_sites_passed": 7}, {"top_eV": 1.93, "top_is": "the highest point of a pull or a band, as no saddle converged", "neighbours_at_the_top_Å": "O 1.84, Si 2.34, O 2.46, Si 2.58", "next_site_eV": 1.07, "neighbours_there_Å": "O 1.91, O 2.22, Si 2.26, O 2.62", "guest_moves_Å": 0.5, "film's_largest_move_Å": 1.5}, {"top_eV": 1.58, "neighbours_at_the_top_Å": "O 1.89, Si 2.29, O 2.42", "next_site_eV": 1.14, "neighbours_there_Å": "O 1.91, O 1.93, Si 2.30, Si 2.41", "guest_moves_Å": 1.8, "film's_largest_move_Å": 1.1}, {"top_eV": 2.0, "neighbours_at_the_top_Å": "O 1.93, Si 2.22, O 2.70", "next_site_eV": 1.89, "neighbours_there_Å": "O 1.93, Si 2.26", "guest_moves_Å": 2.1, "film's_largest_move_Å": 2.3, "lesser_sites_passed": 2}], "film's_bonds_changed_at_the_end": {"broken": {"Si–O": 1}, "made": {"Si–O": 2}}, "lasting_change_in_the_film_eV": 0.0}}}, "run_times": ["further relaxations at one charge, in r²SCAN at the searches' cutoff, in our DFT code, 3 runs (113 atoms): 204 to 242 s each on one H100.", "a stretch of the search for hops, in r²SCAN at the searches' cutoff, in our DFT code, 8 runs (113 atoms): 63 to 4,244 s each on one H100.", "searches for saddles and their ends with a learned potential, and not DFT, 6 runs (113 atoms): 360 to 679 s each on one shared H100.", "saddles from proposed paths, in r²SCAN at the searches' cutoff, in our DFT code, 3 runs (113 atoms): 319 to 1,044 s each on one H100.", "bands that could complete a lower chain, in r²SCAN at the searches' cutoff, in our DFT code, 3 runs (113 atoms): 99 to 182 s each on one H100.", "single points in r²SCAN, with the search for lower states, in our DFT code, 9 runs (112 to 113 atoms): 292 to 1,148 s each on 8 vCPUs (AMD EPYC 9755).", "single points in r²SCAN, then r²SCAN+rVV10, then PBEsol, with the search for lower states, in our DFT code, 6 runs (113 atoms): 249 to 385 s each on 8 vCPUs (AMD EPYC 9755).", "single points in HSE06, then DD-PBE0, with the search for lower states, in our DFT code, 6 runs (113 atoms): 37 to 70 s each on one H100.", "relaxations of the film with the guest taken out, in r²SCAN at the searches' cutoff, in our DFT code, 3 runs (112 atoms): 335 to 360 s each on 4 vCPUs (AMD EPYC 9755)."]}